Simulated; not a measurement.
{"subject": "A step of wet etching: the Si–N bond of Si(NHSiH₃)(NH₂)₂–NH₂, attacked in water by water, helped by NH₃, with 3 further water molecules", "context": "The cluster is a free molecule that stands for one site of silicon nitride, with no lattice to hold it. The etchant is met in ammonia and the SC-1 clean. Clusters and etchants are crossed systematically, so this needn't be a workable etch, and one step's rate isn't a film's etch rate.", "cluster_smiles": "N[Si:1](N)(N[SiH3])[NH2:2]", "etchant_smiles": "[OH2:3].N", "numbered_atoms": "1 is the centre, 2 leaves it, and 3 or an atom like it attacks. Protons on N, O, S and halogens are free to move, so the names are of the starting forms.", "total_charge": 0, "method": {"search": "A learned potential (OrbMol-v2), with a correction for the solvent that we fitted to DFT, searched at random for the complexes, intermediates and saddles, with protons passing directly or by way of the other molecules. It kept only paths on which the named etchant breaks the named bond, though a water may bind the centre too, and which leave the cluster's other bonds whole. So an attack by another of the molecules, on another bond or on a capping group may be faster. Most of that search ran on a quicker network that we taught to copy the potential, which then refined the lowest. All structures are closed shells, so no path by way of radicals, or of the solid's own electrons and holes, was searched.", "structures_and_vibrations": "B3LYP-D4 in PySCF, in a C-PCM continuum of water with SMD's radii (but at least 2 Å for metals), then converged the lowest candidates, followed each saddle downhill to both its ends by relaxations in short steps, and gave the vibrations, by differences of its forces. Its basis is def2-SVP on H to F, and def2-TZVP on heavier atoms without the main groups' f functions, with diffuse functions on N, chalcogens and halogens. Every structure, vibration and energy here is from DFT or beyond. ", "energies": "Final energies are single points by PySCF, in the def2-TZVPD basis with density fitting, in SMD's continuum of water at 25 °C, with SMD18's radii for Br and I and at least 2 Å for each metal. Elements past Kr have def2's scalar-relativistic core potentials, and there is no other relativity, no spin–orbit coupling and no counterpoise correction. The second continuum is C-PCM, with 1.2 times the van der Waals radii (1.32 Å for H, and at least 2.4 Å for metals) and no surface tensions. The values in a vacuum are on the same structures. There most ions with two or more negative charges don't bind their last electrons, which only the basis holds in. CCSD(T) is a composite estimate of its basis limit in a vacuum, with ωB97M-V's solvation energy added: Hartree–Fock in quadruple zeta, MP2's correlation extrapolated from triple and quadruple zeta (both by PySCF), and Psi4's DLPNO-CCSD(T) less its local MP2 in triple zeta, with its normal cut-offs, but for a tight one on pairs and looser ones on triples. The bases are jun-cc-pV(n+d)Z for H, B to F and Al to Cl, cc-pwCVnZ for the d block, and aug-cc-pwCVnZ less its highest diffuse shell for the heavier p block, with core potentials from Cu on. The d block's outer cores and the heavier p block's d shells are correlated, and other cores are frozen. On 14 small reactions of ours, the local approximation was 0.014 eV (0.6% of their mean size) from canonical CCSD(T) on average, and at most 0.04 eV (3%), and bound every complex a little too weakly.", "charges_and_bond_orders": "Charges, Wiberg's bond orders (both in intrinsic atomic orbitals) and frontier levels are ωB97M-V's in SMD. Atoms are numbered by their lines in that point's own structure, and angles are in degrees.", "free_energies": "A free energy adds to each method's energy the zero-point and thermal terms of a rigid rotor and harmonic oscillator, with Grimme's free-rotor entropy for soft modes, at 1 mol/L. Each state is the lowest arrangement that was found for it, with no symmetry number or entropy of conformers, so values are for one bond. Changes of conformer and of hydrogen bonds, the moves of protons away from an intermediate's centre or within the reactants' and products' complexes, and a metal's uptake of water are all taken to be fast.", "barriers_and_rates": "The barrier is the largest rise in free energy along the path, from the separate reactants, their complex, or any intermediate that is reached before that rise's top. B3LYP-D4, with estimated thermal terms, judges which minima off the path are so reached. But where such a minimum seemed deep enough to raise the barrier, and its way in lay within about 30 kJ/mol of that top, ωB97M-V at 25 °C settles it for all methods. Every method's barrier is along the path that is lowest by ωB97M-V, which needn't be its own lowest. Rates are Eyring's, with no tunnelling or recrossing. The continuum is that of pure water at 25 °C at every temperature, which is a rough stand-in for a hot or concentrated bath, and its own entropy is counted in the energy. Bringing molecules together costs a gas's entropy here, so a barrier from the separate reactants probably grows too fast with temperature, by roughly 15 kJ/mol in 100 K, and these rates give no reliable activation energy."}, "known_errors": "These calculations missed their check against measurements, in every method. On 31 measured rates of molecules in water, ωB97M-V's barriers are 13 kJ/mol (17%) off on average, which is over a hundredfold in rate. It orders 49 of 53 clearly different pairs of molecules' rates rightly, but its differences are about as far off as the measured ones are large. Against 19 etch rates of Si, Ge and their compounds, each taken as one site's barrier, it's 27 kJ/mol (30%) off, and orders only 16 of 21 clear pairs rightly, so it doesn't predict selectivities. Its 22 activation energies are 30 kJ/mol (51%) too low on average. No molecule tested an oxidation, fluoride's attack on Si, or any bond of Si or Ge but Si–O, and nothing tested HfO₂, ZrO₂, a low-k film or any III–V compound but AlN. For Si–N bonds, ωB97M-V's barriers are 38 kJ/mol (40%) too low on average against six etch rates of silicon nitride, and they wrongly make it faster than silica in dilute HF. Water's own path also runs in such a bath, so a barrier above water's doesn't mean that this etchant slows the step. In our own tests, three new searches in place of the one, with an earlier and less thorough way of following them up, moved 102 barriers by 4 kJ/mol (6%) on average, 13 of them by over 10, and by at most 26. Converging and vibrating the structures again in a triple-zeta basis on every atom moved 21 smaller cases' barriers by 1.2 kJ/mol (1.4%) on average, and by at most 4. The forces leave out the grid's response. Adding it, on a finer grid, moved 34 structures' free energies by 0.3 kJ/mol on average (0.4% of a typical barrier), and by at most 3.", "separate_reactants": {"about": "The zero of every level is the cluster alone at 1 mol/L, and the etchant together with its waters at 1 mol/L, each in the continuum.", "cluster": {"centre": "Si2", "centre's_charge": 1.74, "centre's_neighbours": [{"atoms": "Si2–N4", "group": "NH₂, which leaves", "length_ang": 1.72, "bond_order": 0.81, "charge": -1.05, "hydrogen_bonds_accepted": 0}, {"atoms": "Si2–N1", "group": "NH₂", "length_ang": 1.723, "bond_order": 0.79, "charge": -1.05, "hydrogen_bonds_accepted": 0, "angle_from_the_leaving_atom": 123}, {"atoms": "Si2–N3", "group": "NH₂", "length_ang": 1.719, "bond_order": 0.81, "charge": -1.06, "hydrogen_bonds_accepted": 0, "angle_from_the_leaving_atom": 104}, {"atoms": "Si2–N5", "group": "NH(Si)", "length_ang": 1.733, "bond_order": 0.74, "charge": -1.2, "hydrogen_bonds_accepted": 0, "angle_from_the_leaving_atom": 104}], "highest_filled_eV": -9.282, "lowest_empty_eV": 0.824}, "etchant_with_its_waters": {"molecules": "NH₃ + 4 H₂O", "highest_filled_eV": -10.638, "imaginary_modes_counted_as_real_per_cm": ["34i"]}}, "mechanism": "associative: the centre takes a new group, and the bond breaks afterwards", "lowest_path_found": [{"point": "the reactants' complex", "molecules": "Si₂H₁₀N₄ + NH₃ + 4 H₂O", "free_energy_at_25_C_kJ_per_mol": {"ωB97M-V": 16.7, "PBE0-D3(BJ)": 8.0, "r²SCAN-D4": 10.9, "LC-ωPBE-D3(BJ)": 11.6, "ωB97M-V in C-PCM": 32.2}, "energy_without_thermal_terms_by_ωB97M-V_kJ_per_mol": -40.7, "centre": "Si2", "centre's_charge": 1.74, "centre's_neighbours": [{"atoms": "Si2–N6", "group": "NH₂, which leaves", "length_ang": 1.733, "bond_order": 0.77, "charge": -1.0, "hydrogen_bonds_accepted": 1}, {"atoms": "Si2–N1", "group": "NH₂", "length_ang": 1.731, "bond_order": 0.78, "charge": -1.01, "hydrogen_bonds_accepted": 1, "angle_from_the_leaving_atom": 103}, {"atoms": "Si2–N3", "group": "NH₂", "length_ang": 1.728, "bond_order": 0.78, "charge": -1.01, "hydrogen_bonds_accepted": 1, "angle_from_the_leaving_atom": 103}, {"atoms": "Si2–N4", "group": "NH(Si)", "length_ang": 1.721, "bond_order": 0.79, "charge": -1.19, "hydrogen_bonds_accepted": 0, "angle_from_the_leaving_atom": 120}]}, {"point": "saddle 1", "what": "Between the two ends of its descents, Si2–O11 forms and H32 moves from O11 to N8.", "unstable_mode_per_cm": "745i", "that_mode_mostly_changes": ["N8–H32", "O11–H32"], "free_energy_at_25_C_kJ_per_mol": {"ωB97M-V": 68.9, "PBE0-D3(BJ)": 57.8, "r²SCAN-D4": 49.7, "LC-ωPBE-D3(BJ)": 64.5, "ωB97M-V in C-PCM": 78.6}, "energy_without_thermal_terms_by_ωB97M-V_kJ_per_mol": -5.0, "centre": "Si2", "centre's_charge": 1.7, "centre's_neighbours": [{"atoms": "Si2–N6", "group": "NH₂, which leaves", "length_ang": 1.764, "bond_order": 0.74, "charge": -0.99, "hydrogen_bonds_accepted": 1}, {"atoms": "Si2–N1", "group": "NH₂", "length_ang": 1.77, "bond_order": 0.72, "charge": -0.99, "hydrogen_bonds_accepted": 1, "angle_from_the_leaving_atom": 120}, {"atoms": "Si2–N3", "group": "NH₂", "length_ang": 1.819, "bond_order": 0.65, "charge": -1.0, "hydrogen_bonds_accepted": 1, "angle_from_the_leaving_atom": 93}, {"atoms": "Si2–N4", "group": "NH(Si)", "length_ang": 1.757, "bond_order": 0.73, "charge": -1.18, "hydrogen_bonds_accepted": 0, "angle_from_the_leaving_atom": 120}, {"atoms": "Si2–O11", "group": "OH₂", "length_ang": 2.018, "bond_order": 0.34, "charge": -0.78, "hydrogen_bonds_accepted": 0, "angle_from_the_leaving_atom": 85}], "other_changing_bonds": [{"atoms": "N8–H32", "length_ang": 1.321, "bond_order": 0.41}, {"atoms": "O11–H32", "length_ang": 1.189, "bond_order": 0.45}]}, {"point": "intermediate 1", "what": "an adduct", "molecules": "Si₂H₁₁N₄O⁻ + NH₄⁺ + 3 H₂O", "free_energy_at_25_C_kJ_per_mol": {"ωB97M-V": 68.2, "PBE0-D3(BJ)": 56.5, "r²SCAN-D4": 50.1, "LC-ωPBE-D3(BJ)": 65.1, "ωB97M-V in C-PCM": 73.7}, "energy_without_thermal_terms_by_ωB97M-V_kJ_per_mol": -16.7, "centre": "Si2", "centre's_charge": 1.7, "centre's_neighbours": [{"atoms": "Si2–N6", "group": "NH₂, which leaves", "length_ang": 1.87, "bond_order": 0.58, "charge": -0.98, "hydrogen_bonds_accepted": 1}, {"atoms": "Si2–N1", "group": "NH₂", "length_ang": 1.781, "bond_order": 0.7, "charge": -0.99, "hydrogen_bonds_accepted": 1, "angle_from_the_leaving_atom": 90}, {"atoms": "Si2–N3", "group": "NH₂", "length_ang": 1.782, "bond_order": 0.71, "charge": -0.99, "hydrogen_bonds_accepted": 1, "angle_from_the_leaving_atom": 90}, {"atoms": "Si2–N4", "group": "NH(Si)", "length_ang": 1.767, "bond_order": 0.72, "charge": -1.18, "hydrogen_bonds_accepted": 0, "angle_from_the_leaving_atom": 95}, {"atoms": "Si2–O10", "group": "OH", "length_ang": 1.847, "bond_order": 0.47, "charge": -0.89, "hydrogen_bonds_accepted": 1, "angle_from_the_leaving_atom": 176}]}, {"point": "saddle 2", "what": "Between the two ends of its descents, H25 moves from N8 to N1.", "unstable_mode_per_cm": "1090i", "that_mode_mostly_changes": ["N1–H25", "N8–H25"], "free_energy_at_25_C_kJ_per_mol": {"ωB97M-V": 68.4, "PBE0-D3(BJ)": 53.3, "r²SCAN-D4": 45.8, "LC-ωPBE-D3(BJ)": 62.5, "ωB97M-V in C-PCM": 76.0}, "energy_without_thermal_terms_by_ωB97M-V_kJ_per_mol": -5.0, "centre": "Si2", "centre's_charge": 1.71, "centre's_neighbours": [{"atoms": "Si2–N6", "group": "NH₂, which leaves", "length_ang": 1.855, "bond_order": 0.6, "charge": -0.99, "hydrogen_bonds_accepted": 1}, {"atoms": "Si2–N1", "group": "NH₂", "length_ang": 1.828, "bond_order": 0.6, "charge": -0.89, "hydrogen_bonds_accepted": 1, "angle_from_the_leaving_atom": 89}, {"atoms": "Si2–N3", "group": "NH₂", "length_ang": 1.769, "bond_order": 0.74, "charge": -0.99, "hydrogen_bonds_accepted": 1, "angle_from_the_leaving_atom": 91}, {"atoms": "Si2–N4", "group": "NH(Si)", "length_ang": 1.758, "bond_order": 0.74, "charge": -1.17, "hydrogen_bonds_accepted": 0, "angle_from_the_leaving_atom": 96}, {"atoms": "Si2–O10", "group": "OH", "length_ang": 1.835, "bond_order": 0.48, "charge": -0.89, "hydrogen_bonds_accepted": 1, "angle_from_the_leaving_atom": 174}], "other_changing_bonds": [{"atoms": "N1–H25", "length_ang": 1.32, "bond_order": 0.41}, {"atoms": "N8–H25", "length_ang": 1.284, "bond_order": 0.46}]}, {"point": "intermediate 2", "what": "an adduct", "molecules": "Si₂H₁₂N₄O + NH₃ + 3 H₂O", "free_energy_at_25_C_kJ_per_mol": {"ωB97M-V": 8.0, "PBE0-D3(BJ)": 3.5, "r²SCAN-D4": -2.8, "LC-ωPBE-D3(BJ)": 6.5, "ωB97M-V in C-PCM": 18.5}, "energy_without_thermal_terms_by_ωB97M-V_kJ_per_mol": -72.3, "note": "It's the same molecule as intermediate 3, but for its conformer and any protons away from the centre, with a like group named as the one that leaves. So no saddle need be crossed between them.", "centre": "Si2", "centre's_charge": 1.72, "centre's_neighbours": [{"atoms": "Si2–N6", "group": "NH₂, which leaves", "length_ang": 1.762, "bond_order": 0.73, "charge": -1.0, "hydrogen_bonds_accepted": 1}, {"atoms": "Si2–N1", "group": "NH₃", "length_ang": 2.115, "bond_order": 0.34, "charge": -0.77, "hydrogen_bonds_accepted": 0, "angle_from_the_leaving_atom": 84}, {"atoms": "Si2–N3", "group": "NH₂", "length_ang": 1.814, "bond_order": 0.64, "charge": -0.99, "hydrogen_bonds_accepted": 1, "angle_from_the_leaving_atom": 93}, {"atoms": "Si2–N4", "group": "NH(Si)", "length_ang": 1.75, "bond_order": 0.74, "charge": -1.18, "hydrogen_bonds_accepted": 0, "angle_from_the_leaving_atom": 122}, {"atoms": "Si2–O7", "group": "OH", "length_ang": 1.678, "bond_order": 0.71, "charge": -0.94, "hydrogen_bonds_accepted": 0, "angle_from_the_leaving_atom": 118}]}, {"point": "intermediate 3", "what": "an adduct", "molecules": "Si₂H₁₂N₄O + NH₃ + 3 H₂O", "free_energy_at_25_C_kJ_per_mol": {"ωB97M-V": 3.3, "PBE0-D3(BJ)": 0.1, "r²SCAN-D4": -6.4, "LC-ωPBE-D3(BJ)": 1.3, "ωB97M-V in C-PCM": 13.7}, "energy_without_thermal_terms_by_ωB97M-V_kJ_per_mol": -77.9, "note": "It's the same molecule as intermediate 2, but for its conformer and any protons away from the centre, with a like group named as the one that leaves. So no saddle need be crossed between them.", "centre": "Si2", "centre's_charge": 1.72, "centre's_neighbours": [{"atoms": "Si2–N6", "group": "NH₃, which leaves", "length_ang": 2.12, "bond_order": 0.35, "charge": -0.77, "hydrogen_bonds_accepted": 0}, {"atoms": "Si2–N1", "group": "NH₂", "length_ang": 1.762, "bond_order": 0.73, "charge": -1.0, "hydrogen_bonds_accepted": 1, "angle_from_the_leaving_atom": 85}, {"atoms": "Si2–N3", "group": "NH₂", "length_ang": 1.76, "bond_order": 0.73, "charge": -1.0, "hydrogen_bonds_accepted": 1, "angle_from_the_leaving_atom": 84}, {"atoms": "Si2–N4", "group": "NH(Si)", "length_ang": 1.748, "bond_order": 0.74, "charge": -1.18, "hydrogen_bonds_accepted": 0, "angle_from_the_leaving_atom": 87}, {"atoms": "Si2–O7", "group": "OH", "length_ang": 1.732, "bond_order": 0.59, "charge": -0.91, "hydrogen_bonds_accepted": 1, "angle_from_the_leaving_atom": 177}]}, {"point": "saddle 3", "what": "Between the two ends of its descents, Si2–N6 breaks.", "unstable_mode_per_cm": "114i", "that_mode_mostly_changes": ["Si2–N6"], "free_energy_at_25_C_kJ_per_mol": {"ωB97M-V": 3.7, "PBE0-D3(BJ)": 1.2, "r²SCAN-D4": -4.7, "LC-ωPBE-D3(BJ)": 4.7, "ωB97M-V in C-PCM": 10.3}, "energy_without_thermal_terms_by_ωB97M-V_kJ_per_mol": -66.5, "centre": "Si2", "centre's_charge": 1.76, "centre's_neighbours": [{"atoms": "Si2–N6", "group": "NH₃, which leaves", "length_ang": 2.577, "bond_order": 0.17, "charge": -0.82, "hydrogen_bonds_accepted": 0}, {"atoms": "Si2–N1", "group": "NH₂", "length_ang": 1.75, "bond_order": 0.74, "charge": -0.99, "hydrogen_bonds_accepted": 1, "angle_from_the_leaving_atom": 78}, {"atoms": "Si2–N3", "group": "NH₂", "length_ang": 1.745, "bond_order": 0.75, "charge": -1.0, "hydrogen_bonds_accepted": 1, "angle_from_the_leaving_atom": 79}, {"atoms": "Si2–N4", "group": "NH(Si)", "length_ang": 1.733, "bond_order": 0.75, "charge": -1.19, "hydrogen_bonds_accepted": 0, "angle_from_the_leaving_atom": 82}, {"atoms": "Si2–O7", "group": "OH", "length_ang": 1.68, "bond_order": 0.68, "charge": -0.92, "hydrogen_bonds_accepted": 1, "angle_from_the_leaving_atom": 176}]}, {"point": "the products' complex", "molecules": "Si₂H₁₁N₃O₂ + 2 NH₃ + 2 H₂O", "free_energy_at_25_C_kJ_per_mol": {"ωB97M-V": -40.3, "PBE0-D3(BJ)": -42.1, "r²SCAN-D4": -54.3, "LC-ωPBE-D3(BJ)": -43.5, "ωB97M-V in C-PCM": -21.6}, "energy_without_thermal_terms_by_ωB97M-V_kJ_per_mol": -105.5, "centre": "Si2", "centre's_charge": 1.76, "centre's_neighbours": [{"atoms": "Si2–N6", "group": "NH₃, which leaves", "length_ang": 4.35, "bond_order": 0, "charge": -0.84, "hydrogen_bonds_accepted": 1}, {"atoms": "Si2–N1", "group": "NH₃", "length_ang": 2.06, "bond_order": 0.37, "charge": -0.76, "hydrogen_bonds_accepted": 0}, {"atoms": "Si2–N3", "group": "NH₃", "length_ang": 2.014, "bond_order": 0.39, "charge": -0.75, "hydrogen_bonds_accepted": 0}, {"atoms": "Si2–N4", "group": "NH(Si)", "length_ang": 1.755, "bond_order": 0.69, "charge": -1.21, "hydrogen_bonds_accepted": 0}, {"atoms": "Si2–O7", "group": "OH", "length_ang": 1.663, "bond_order": 0.72, "charge": -0.95, "hydrogen_bonds_accepted": 0}, {"atoms": "Si2–O9", "group": "O", "length_ang": 1.598, "bond_order": 0.95, "charge": -1.09, "hydrogen_bonds_accepted": 2}], "imaginary_modes_counted_as_real_per_cm": ["3i"]}], "barrier": {"at_25_C_kJ_per_mol": {"ωB97M-V": 68.9, "PBE0-D3(BJ)": 57.8, "r²SCAN-D4": 50.1, "LC-ωPBE-D3(BJ)": 65.1, "ωB97M-V in C-PCM": 78.6}, "range_over_the_methods_kJ_per_mol": 28.5, "that_range_as_percent_of_ωB97M-V's_barrier": 41, "by_ωB97M-V_it_runs": "from the separate reactants to saddle 1", "its_parts_by_ωB97M-V_kJ_per_mol": {"energy_in_a_vacuum": 7.6, "the_continuum": -12.6, "zero_point_energy": 11.8, "thermal_enthalpy": -7.9, "minus_T_times_entropy": 69.9}, "the_same_rise_by_the_structures'_B3LYP-D4_kJ_per_mol": 74.7}, "rates": [{"celsius": 25, "barrier_by_ωB97M-V_kJ_per_mol": 68.9, "log10_of_the_rate_per_second_with_1_mol_per_L_of_etchant": {"ωB97M-V": 0.7, "PBE0-D3(BJ)": 2.7, "r²SCAN-D4": 4.0, "LC-ωPBE-D3(BJ)": 1.4, "ωB97M-V in C-PCM": -1.0}, "log10_of_the_dilute_rate_constant_from_the_separate_reactants_by_ωB97M-V_L_per_mol_s": 0.7}, {"celsius": 80, "barrier_by_ωB97M-V_kJ_per_mol": 81.8, "log10_of_the_rate_per_second_with_1_mol_per_L_of_etchant": {"ωB97M-V": 0.8, "PBE0-D3(BJ)": 2.4, "r²SCAN-D4": 3.5, "LC-ωPBE-D3(BJ)": 1.3, "ωB97M-V in C-PCM": -0.7}}], "another_path": {"mechanism": "associative: the centre takes a new group, and the bond breaks afterwards", "points": ["the reactants' complex", "saddle 1", "intermediate 1", {"point": "saddle 4", "what": "Between the two ends of its descents, H24 moves from N8 to O9 and H28 moves from O9 to N6.", "unstable_mode_per_cm": "1002i", "that_mode_mostly_changes": ["N6–H28", "O9–H28"], "free_energy_at_25_C_kJ_per_mol": {"ωB97M-V": 69.3, "PBE0-D3(BJ)": 53.1, "r²SCAN-D4": 45.2, "LC-ωPBE-D3(BJ)": 62.3, "ωB97M-V in C-PCM": 76.5}, "energy_without_thermal_terms_by_ωB97M-V_kJ_per_mol": -7.2, "centre": "Si2", "centre's_charge": 1.7, "centre's_neighbours": [{"atoms": "Si2–N6", "group": "NH₂, which leaves", "length_ang": 1.914, "bond_order": 0.53, "charge": -0.9, "hydrogen_bonds_accepted": 1}, {"atoms": "Si2–N1", "group": "NH₂", "length_ang": 1.775, "bond_order": 0.72, "charge": -1.0, "hydrogen_bonds_accepted": 1, "angle_from_the_leaving_atom": 89}, {"atoms": "Si2–N3", "group": "NH₂", "length_ang": 1.774, "bond_order": 0.71, "charge": -1.0, "hydrogen_bonds_accepted": 1, "angle_from_the_leaving_atom": 90}, {"atoms": "Si2–N4", "group": "NH(Si)", "length_ang": 1.765, "bond_order": 0.72, "charge": -1.18, "hydrogen_bonds_accepted": 0, "angle_from_the_leaving_atom": 93}, {"atoms": "Si2–O10", "group": "OH", "length_ang": 1.821, "bond_order": 0.5, "charge": -0.89, "hydrogen_bonds_accepted": 1, "angle_from_the_leaving_atom": 176}], "other_changing_bonds": [{"atoms": "N6–H28", "length_ang": 1.335, "bond_order": 0.41}, {"atoms": "O9–H28", "length_ang": 1.193, "bond_order": 0.46}]}, "intermediate 3", "saddle 3", "the products' complex"], "barrier_at_25_C_kJ_per_mol": {"ωB97M-V": 69.3, "PBE0-D3(BJ)": 57.8, "r²SCAN-D4": 50.1, "LC-ωPBE-D3(BJ)": 65.1, "ωB97M-V in C-PCM": 78.6}}, "net_reaction": {"about": "That bond's reaction with the neutral reagent, between separate molecules in the continuum with no explicit water, each at 1 mol/L but for water, which is pure. Against eight measured equilibria, ωB97M-V's net reactions are 28 kJ/mol (109%) too favourable for the four in which HF replaces a borate's OH, and 6 (47%) off on average for the rest.", "smiles": "N[Si](N)(N)N[SiH3] + O >> N + N[Si](N)(O)N[SiH3]", "free_energy_at_25_C_kJ_per_mol": {"ωB97M-V": -50.9, "PBE0-D3(BJ)": -47.8, "r²SCAN-D4": -52.9, "LC-ωPBE-D3(BJ)": -47.8, "CCSD(T)": -50.2, "ωB97M-V in C-PCM": -55.9}, "energy_without_thermal_terms_by_ωB97M-V_kJ_per_mol": -39.9}, "other_saddles_or_held_points": {"about": "These are the structures' own B3LYP-D4 energies, with no thermal terms, above the reactants' complex. None is on the paths above.", "list": [{"between": ["the reactants' complex", "an adduct"], "is_a_saddle": true, "energy_kJ_per_mol": 66.1, "changing_bonds_ang": ["Si–O 2.31", "N–H 1.10", "O–H 1.54"]}, {"between": ["the reactants' complex", "intermediate 3"], "is_a_saddle": true, "energy_kJ_per_mol": 70.1, "changing_bonds_ang": ["Si–O 2.60"]}, {"between": ["intermediate 3", "an adduct"], "is_a_saddle": true, "energy_kJ_per_mol": 70.8, "changing_bonds_ang": ["O–H 1.04", "O–H 1.51", "O–H 1.22", "O–H 1.21"]}]}, "starts_in_the_search": 9420, "series": ["Si–NH₂, with NH₂ or NHSiH₃ on the centre, in which what changes is the number of NHSiH₃ groups on the centre", "Si(NHSiH₃)(NH₂)₂–NH₂ with each etchant"], "structures_ang": {"the separate cluster": ["N -0.501 1.489 0.628", "Si 0.413 0.029 0.599", "N 2.025 0.571 0.354", "N 0.536 -1.035 1.945", "N -0.399 -0.903 -0.616", "Si -1.293 -0.331 -1.976", "H -0.137 2.301 1.121", "H -1.515 1.454 0.710", "H 2.795 -0.093 0.399", "H 2.219 1.297 -0.332", "H -0.263 -1.604 2.216", "H 1.068 -0.753 2.766", "H -0.229 -1.908 -0.598", "H -1.598 -1.494 -2.849", "H -0.539 0.672 -2.774", "H -2.581 0.309 -1.592"], "the reactants' complex": ["N 2.787 -0.324 0.495", "Si 1.099 -0.535 0.171", "N 0.050 -1.330 1.290", "N 1.018 -1.491 -1.257", "Si -0.187 -2.592 -1.833", "N 0.503 1.093 0.151", "O -2.584 1.300 2.764", "N -2.527 0.966 -1.673", "O 3.894 1.047 -1.747", "O 0.170 1.970 2.799", "O -2.662 -0.549 0.670", "H 3.358 -1.170 0.532", "H 3.035 0.274 1.285", "H -0.039 -0.909 2.215", "H 0.146 -2.340 1.397", "H 1.758 -1.298 -1.935", "H -0.564 -3.562 -0.774", "H 0.383 -3.325 -2.991", "H -1.438 -1.923 -2.281", "H -0.476 1.206 -0.111", "H 1.059 1.776 -0.363", "H -2.636 0.659 2.016", "H -1.637 1.556 2.803", "H -3.418 0.869 -2.165", "H -1.805 0.623 -2.310", "H -2.367 1.970 -1.561", "H 3.509 0.584 -0.958", "H 3.237 1.722 -1.975", "H 0.317 2.927 2.836", "H 0.360 1.715 1.854", "H -1.754 -0.903 0.824", "H -2.589 -0.005 -0.166"], "saddle 1": ["N 0.765 1.044 -0.607", "Si 0.491 -0.702 -0.508", "N 2.189 -1.064 0.033", "N 0.478 -1.603 -2.016", "Si -0.512 -1.443 -3.412", "N -0.215 -1.398 0.950", "O -0.172 0.419 3.092", "N -2.560 1.427 0.554", "O 2.668 0.094 2.505", "O 0.039 2.683 1.472", "O -1.401 -0.183 -0.982", "H 0.360 2.080 0.727", "H 1.746 1.296 -0.728", "H 2.906 -0.753 -0.625", "H 2.370 -2.057 0.194", "H 1.320 -2.158 -2.166", "H -1.908 -1.929 -3.223", "H 0.097 -2.276 -4.486", "H -0.611 -0.052 -3.933", "H 0.354 -2.105 1.416", "H -1.175 -1.732 0.905", "H -0.143 1.298 2.653", "H -0.244 -0.216 2.325", "H -3.287 1.962 0.072", "H -1.886 2.089 0.954", "H -3.004 0.929 1.330", "H 1.763 0.232 2.850", "H 2.512 -0.314 1.598", "H 0.781 3.273 1.671", "H 0.230 1.518 -1.334", "H -2.003 -0.941 -1.026", "H -1.947 0.584 -0.256"], "intermediate 1": ["N -0.114 -0.203 1.438", "Si -0.503 -0.679 -0.233", "N 0.328 0.101 -1.603", "N -1.830 -1.807 -0.533", "Si -3.512 -1.482 -0.439", "N 0.822 -1.997 -0.172", "O -0.864 3.080 0.636", "N 2.362 1.123 1.305", "O 3.355 -1.166 0.007", "O -1.723 0.708 -0.219", "O 1.406 2.609 -0.950", "H -0.832 0.331 1.924", "H 0.186 -0.963 2.048", "H -0.274 0.541 -2.298", "H 1.012 -0.471 -2.097", "H -1.580 -2.788 -0.636", "H -3.980 -0.961 0.876", "H -4.018 -0.538 -1.475", "H -4.228 -2.773 -0.661", "H 0.817 -2.575 -1.016", "H 0.677 -2.656 0.597", "H 0.646 2.960 -0.435", "H -1.522 3.728 0.343", "H 2.958 0.352 0.933", "H 1.393 0.699 1.467", "H 2.757 1.519 2.161", "H 3.838 -1.855 0.486", "H 2.375 -1.507 -0.052", "H -2.066 0.932 -1.094", "H -1.219 2.191 0.333", "H 1.084 1.697 -1.211", "H 2.252 1.849 0.571"], "saddle 2": ["N -0.017 -0.255 1.417", "Si -0.471 -0.707 -0.295", "N 0.326 0.100 -1.652", "N -1.813 -1.826 -0.492", "Si -3.487 -1.485 -0.303", "N 0.855 -2.004 -0.266", "O -0.822 3.022 0.785", "N 2.243 1.033 1.465", "O 3.442 -1.240 -0.026", "O -1.665 0.681 -0.189", "O 1.371 2.659 -0.948", "H -0.735 0.287 1.900", "H 0.181 -1.072 1.998", "H -0.271 0.601 -2.309", "H 1.006 -0.444 -2.180", "H -1.575 -2.809 -0.605", "H -4.041 -0.545 -1.316", "H -4.220 -2.774 -0.473", "H -3.868 -0.953 1.035", "H 0.862 -2.558 -1.127", "H 0.727 -2.688 0.484", "H 0.636 2.958 -0.370", "H -1.494 3.682 0.562", "H 2.926 0.362 1.084", "H 1.109 0.432 1.470", "H 2.552 1.359 2.383", "H 3.728 -0.968 -0.911", "H 2.459 -1.508 -0.137", "H -2.038 0.940 -1.043", "H -1.183 2.154 0.437", "H 1.090 1.739 -1.197", "H 2.190 1.828 0.817"], "intermediate 2": ["N -1.062 -1.590 -2.363", "Si -0.586 -0.173 -0.867", "N -0.233 0.953 0.511", "N 0.033 0.821 -2.167", "Si 0.838 2.338 -2.027", "N -2.307 -0.244 -0.498", "O 0.389 -1.430 -0.331", "N 3.214 0.956 1.680", "O -2.616 -2.163 1.511", "O -0.905 -0.308 2.871", "O 1.653 -1.299 2.160", "H -1.702 -1.252 -3.087", "H -0.217 -1.914 -2.841", "H 0.749 1.139 0.709", "H -0.714 0.204 2.023", "H -0.029 0.478 -3.124", "H -0.009 3.413 -1.443", "H 2.075 2.281 -1.200", "H 1.228 2.763 -3.398", "H -2.511 -1.535 0.737", "H -2.672 0.538 0.046", "H -0.714 1.853 0.490", "H 4.186 0.801 1.957", "H 2.900 1.791 2.180", "H 2.204 -0.474 2.025", "H 3.229 1.203 0.687", "H -2.968 -0.452 -1.245", "H -2.106 -2.948 1.265", "H 0.833 -1.321 0.541", "H -1.507 -1.020 2.565", "H 0.823 -0.990 2.585", "H -1.494 -2.419 -1.948"], "intermediate 3": ["N 0.697 0.827 -1.121", "Si 0.209 -0.671 -0.330", "N -1.443 -1.237 -0.545", "N 1.421 -1.764 0.295", "Si 1.715 -2.076 1.962", "N 0.534 -1.564 -2.225", "O -0.146 0.075 1.192", "N 1.643 2.001 2.087", "O -2.285 1.717 1.270", "O -1.531 2.558 -1.326", "O -2.859 0.309 -2.432", "H 1.235 0.787 -1.985", "H 1.151 1.496 -0.500", "H -1.575 -2.149 -0.980", "H -2.007 -1.207 0.303", "H 1.503 -1.478 -2.545", "H 2.711 -3.182 2.031", "H 0.509 -2.519 2.713", "H 2.288 -0.924 2.708", "H -0.052 -1.135 -2.947", "H 0.316 -2.565 -2.232", "H 1.931 -2.368 -0.346", "H 0.520 0.747 1.512", "H 1.671 1.989 3.109", "H 2.603 1.845 1.771", "H 1.397 2.955 1.813", "H -3.088 1.176 1.232", "H -1.532 1.062 1.259", "H -0.733 1.961 -1.339", "H -1.897 2.395 -0.429", "H -2.377 -0.264 -1.775", "H -2.526 1.201 -2.199"], "saddle 3": ["N 0.593 0.832 -1.007", "Si 0.149 -0.573 -0.063", "N -1.415 -1.267 -0.409", "N 1.438 -1.642 0.383", "Si 1.878 -2.114 1.983", "N 0.582 -1.600 -2.386", "O -0.246 0.119 1.416", "N 1.515 1.909 2.462", "O -2.598 1.622 1.347", "O -1.276 2.029 -2.681", "O -3.256 0.675 -1.252", "H 1.325 0.693 -1.702", "H 0.867 1.625 -0.424", "H -1.451 -2.047 -1.061", "H -1.913 -1.540 0.440", "H 1.523 -1.431 -2.750", "H 2.919 -3.168 1.867", "H 0.738 -2.671 2.760", "H 2.442 -1.001 2.792", "H -0.066 -1.198 -3.067", "H 0.442 -2.613 -2.412", "H 1.919 -2.140 -0.362", "H 0.415 0.777 1.805", "H 1.618 1.794 3.473", "H 2.449 1.792 2.060", "H 1.247 2.883 2.303", "H -2.935 1.387 0.455", "H -1.768 1.096 1.419", "H -0.612 1.598 -2.064", "H -1.202 2.978 -2.504", "H -2.623 -0.056 -1.004", "H -2.698 1.252 -1.820"], "the products' complex": ["N -1.034 1.352 0.192", "Si -0.297 -0.249 -0.875", "N 0.434 -1.884 -1.796", "N -1.909 -0.593 -1.479", "Si -2.976 -1.818 -0.919", "N 2.280 1.391 2.222", "O 0.067 -1.031 0.546", "N -0.772 -0.220 3.032", "O 0.680 0.726 -1.682", "O 2.660 0.040 -3.214", "O 2.057 2.583 -0.334", "H -0.304 1.809 0.746", "H -1.387 2.061 -0.455", "H 0.329 -1.807 -2.811", "H 1.434 -1.998 -1.609", "H 2.059 0.396 2.134", "H -2.265 -3.123 -0.886", "H -3.513 -1.594 0.456", "H -4.142 -1.920 -1.834", "H 1.628 1.774 2.910", "H 3.212 1.451 2.638", "H -1.801 1.121 0.828", "H -0.246 -0.669 1.427", "H -1.766 -0.408 3.181", "H -0.623 0.764 3.269", "H -0.265 -0.766 3.732", "H 1.885 0.303 -2.610", "H 1.533 1.902 -0.846", "H 3.296 0.765 -3.129", "H -0.019 -2.758 -1.513", "H -2.383 0.213 -1.890", "H 2.149 2.186 0.572"], "saddle 4": ["N 0.153 -0.364 1.610", "Si -0.514 -0.679 -0.005", "N 0.062 0.241 -1.407", "N -1.789 -1.880 -0.223", "Si -3.457 -1.592 -0.513", "N 0.879 -1.961 -0.287", "O -1.008 3.182 0.591", "N 2.581 1.049 1.092", "O 3.263 -1.126 -0.393", "O -1.757 0.631 0.230", "O 1.317 2.687 -0.892", "H -0.449 0.121 2.273", "H 0.598 -1.147 2.089", "H -0.675 0.729 -1.915", "H 0.625 -0.273 -2.083", "H -1.494 -2.846 -0.351", "H -4.174 -0.976 0.639", "H -3.739 -0.731 -1.696", "H -4.104 -2.910 -0.771", "H 0.728 -2.470 -1.162", "H 0.883 -2.685 0.436", "H 0.574 3.073 -0.377", "H -1.684 3.728 0.165", "H 3.025 0.282 0.510", "H 1.671 0.636 1.441", "H 3.186 1.345 1.862", "H 3.458 -0.937 -1.322", "H 2.133 -1.507 -0.360", "H -2.284 0.514 1.032", "H -1.296 2.237 0.431", "H 0.948 1.784 -1.117", "H 2.340 1.846 0.474"]}, "run_times": ["search by a learned potential (OrbMol-v2) plus a model of solvation (32 atoms): 891 s on 32 vCPUs (AMD EPYC).", "convergence of saddles, with the descents to their ends, by B3LYP-D4 in C-PCM water, in PySCF, 7 runs (32 atoms): 286 to 994 s each on 8 vCPUs (AMD EPYC).", "relaxation of the lowest candidates by B3LYP-D4 in C-PCM water, in PySCF, 6 runs (32 atoms): 57 to 782 s each on 8 vCPUs (AMD EPYC, Intel Xeon).", "vibrations by B3LYP-D4 in C-PCM water, in PySCF, 9 runs (32 atoms): 561 to 1,347 s each on 32 vCPUs (AMD EPYC, Intel Xeon).", "def2-TZVPD single points in PySCF, in four functionals in SMD water, and in ωB97M-V also in C-PCM and a vacuum, 17 runs (3 to 32 atoms): 14 to 1,470 s each on 4 vCPUs (AMD EPYC, Intel Xeon).", "search by a learned potential (OrbMol-v2) plus a model of solvation, 3 runs (15 to 16 atoms): 139 to 433 s each on 16 vCPUs (AMD EPYC).", "relaxation of the lowest candidates by B3LYP-D4 in C-PCM water, in PySCF, 5 runs (3 to 16 atoms): 17 to 186 s each on 4 vCPUs (AMD EPYC, Intel Xeon).", "vibrations by B3LYP-D4 in C-PCM water, in PySCF, 2 runs (15 to 16 atoms): 123 to 174 s each on 16 vCPUs (AMD EPYC, Intel Xeon).", "vibrations by B3LYP-D4 in C-PCM water, in PySCF, 3 runs (3 to 16 atoms): 7 to 267 s each on 4 vCPUs (AMD EPYC).", "search by a learned potential (OrbMol-v2) plus a model of solvation, 2 runs (3 to 4 atoms): 10 to 14 s each on 4 vCPUs (AMD EPYC)."]}